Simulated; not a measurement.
{"formula": "SrCr2O4", "space_group": "Pmmn", "property": "Raman spectrum", "method": {"name": "harmonic modes at Γ, from force constants by displacements in r²SCAN+U, and Raman tensors by perturbation theory in PBEsol, with Placzek's formula for a powder's areas at 532 nm and 300 K, off resonance", "program": "The DFT code, with our own scripts for the modes, their symmetries and their areas", "known_error": "In our tests on 11 magnets with a gap, ten of them with a U, half of 62 measured Raman lines were met within 1.2%, and nine in ten within 3.8%."}, "notes": ["Strongest means of largest area. Widths aren't calculated, and a narrow line may stand taller.", "At third order the DFT code takes a magnet only in a GGA without a U, whose gap is usually far too narrow, and the response may then be several times too large. So the lines' areas, the permittivity and any longitudinal frequency are unsettled, and nothing that rests on them counts as a value.", "Only a few kinds of bond are examined in naming a mode's motion, so it may also stretch others.", "The magnetic order has less symmetry than the atoms, and the modes are averaged over its domains, so any splitting that it causes is left out.", "Scattering by magnons is left out.", "The remaining notes are on the crystal's structure and ground state.", "In our tests on oxides, the gap in r²SCAN with a U missed measured ones by 0.5 eV on average, and was about as often too wide as too narrow.", "r²SCAN+U can choose the wrong magnetic order, or give one to a crystal that really has none."], "caution": "Some of these results are doubtful; see the notes after them.", "structure": {"origin_choice": 2, "cell": {"a": 5.88, "b": 11.648, "c": 5.133}, "sites": [["Sr", "2a", 0.25, 0.25, 0.1387], ["Sr", "2b", 0.25, 0.75, 0.4557], ["Cr", "4c", 0, 0, 0], ["Cr", "4e", 0.25, 0.0068, 0.5036], ["O", "4e", 0.25, 0.0915, 0.8346], ["O", "4e", 0.25, 0.5849, 0.1731], ["O", "8g", 0.003, 0.594, 0.6662]], "relaxed_in": "r²SCAN+U (U = 1 eV on Cr)", "starting_structure": "a measured one from the Crystallography Open Database"}, "values": {"lines_allowed_by_symmetry": 36, "strongest_line_cm-1": null, "strongest_line_percent_of_area": null, "strongest_line_efficiency_1e-9_per_cm_per_sr": null, "total_efficiency_1e-9_per_cm_per_sr": null, "lines": [{"frequency_cm-1": 83, "symmetry": "B2g", "area_percent_of_strongest": null, "kinetic_energy_and_motion": "Sr 99%"}, {"frequency_cm-1": 102, "symmetry": "Ag", "area_percent_of_strongest": null, "kinetic_energy_and_motion": "Sr 97%"}, {"frequency_cm-1": 145, "symmetry": "Ag", "area_percent_of_strongest": null, "kinetic_energy_and_motion": "Sr 98%"}, {"frequency_cm-1": 150, "symmetry": "B2g", "area_percent_of_strongest": null, "kinetic_energy_and_motion": "Sr 99%"}, {"frequency_cm-1": 156, "symmetry": "B3g", "area_percent_of_strongest": null, "kinetic_energy_and_motion": "Sr 84%"}, {"frequency_cm-1": 228, "symmetry": "B3g", "area_percent_of_strongest": null, "kinetic_energy_and_motion": "Sr 91%"}, {"frequency_cm-1": 255, "symmetry": "Ag", "area_percent_of_strongest": null, "kinetic_energy_and_motion": "Cr 74%, O 25%"}, {"frequency_cm-1": 270, "symmetry": "B3g", "area_percent_of_strongest": null, "kinetic_energy_and_motion": "Cr 56%, O 27%, Sr 17%"}, {"frequency_cm-1": 295, "symmetry": "B3g", "area_percent_of_strongest": null, "kinetic_energy_and_motion": "Cr 85%"}, {"frequency_cm-1": 296, "symmetry": "Ag", "area_percent_of_strongest": null, "kinetic_energy_and_motion": "Cr 84%"}, {"frequency_cm-1": 324, "symmetry": "B1g", "area_percent_of_strongest": null, "kinetic_energy_and_motion": "Cr 73%, O 27%"}, {"frequency_cm-1": 325, "symmetry": "B2g", "area_percent_of_strongest": null, "kinetic_energy_and_motion": "Cr 72%, O 27%"}, {"frequency_cm-1": 408, "symmetry": "B3g", "area_percent_of_strongest": null, "kinetic_energy_and_motion": "O 96%; stretches Cr–O"}, {"frequency_cm-1": 416, "symmetry": "Ag", "area_percent_of_strongest": null, "kinetic_energy_and_motion": "O 97%; stretches Cr–O"}, {"frequency_cm-1": 419, "symmetry": "B3g", "area_percent_of_strongest": null, "kinetic_energy_and_motion": "O 79%, Cr 21%; stretches Cr–O"}, {"frequency_cm-1": 422, "symmetry": "Ag", "area_percent_of_strongest": null, "kinetic_energy_and_motion": "O 79%, Cr 21%; stretches Cr–O"}, {"frequency_cm-1": 429, "symmetry": "B1g", "area_percent_of_strongest": null, "kinetic_energy_and_motion": "O 100%; stretches Cr–O"}, {"frequency_cm-1": 429, "symmetry": "B2g", "area_percent_of_strongest": null, "kinetic_energy_and_motion": "O 99%; stretches Cr–O"}, {"frequency_cm-1": 434, "symmetry": "B1g", "area_percent_of_strongest": null, "kinetic_energy_and_motion": "O 98%; stretches Cr–O"}, {"frequency_cm-1": 438, "symmetry": "B2g", "area_percent_of_strongest": null, "kinetic_energy_and_motion": "O 98%; stretches Cr–O"}, {"frequency_cm-1": 455, "symmetry": "B3g", "area_percent_of_strongest": null, "kinetic_energy_and_motion": "O 97%; stretches Cr–O"}, {"frequency_cm-1": 457, "symmetry": "Ag", "area_percent_of_strongest": null, "kinetic_energy_and_motion": "O 96%; stretches Cr–O"}, {"frequency_cm-1": 462, "symmetry": "B1g", "area_percent_of_strongest": null, "kinetic_energy_and_motion": "O 89%; stretches Cr–O"}, {"frequency_cm-1": 463, "symmetry": "B2g", "area_percent_of_strongest": null, "kinetic_energy_and_motion": "O 94%; stretches Cr–O"}, {"frequency_cm-1": 465, "symmetry": "B3g", "area_percent_of_strongest": null, "kinetic_energy_and_motion": "O 99%; stretches Cr–O"}, {"frequency_cm-1": 470, "symmetry": "Ag", "area_percent_of_strongest": null, "kinetic_energy_and_motion": "O 97%; stretches Cr–O"}, {"frequency_cm-1": 480, "symmetry": "B1g", "area_percent_of_strongest": null, "kinetic_energy_and_motion": "O 92%; stretches Cr–O"}, {"frequency_cm-1": 484, "symmetry": "B2g", "area_percent_of_strongest": null, "kinetic_energy_and_motion": "O 87%; stretches Cr–O"}, {"frequency_cm-1": 516, "symmetry": "B3g", "area_percent_of_strongest": null, "kinetic_energy_and_motion": "O 88%; stretches Cr–O"}, {"frequency_cm-1": 531, "symmetry": "Ag", "area_percent_of_strongest": null, "kinetic_energy_and_motion": "O 90%; stretches Cr–O"}, {"frequency_cm-1": 571, "symmetry": "B1g", "area_percent_of_strongest": null, "kinetic_energy_and_motion": "O 95%; stretches Cr–O"}, {"frequency_cm-1": 573, "symmetry": "B2g", "area_percent_of_strongest": null, "kinetic_energy_and_motion": "O 95%; stretches Cr–O"}, {"frequency_cm-1": 593, "symmetry": "B3g", "area_percent_of_strongest": null, "kinetic_energy_and_motion": "O 99%; stretches Cr–O"}, {"frequency_cm-1": 596, "symmetry": "Ag", "area_percent_of_strongest": null, "kinetic_energy_and_motion": "O 98%"}, {"frequency_cm-1": 607, "symmetry": "B3g", "area_percent_of_strongest": null, "kinetic_energy_and_motion": "O 95%"}, {"frequency_cm-1": 608, "symmetry": "Ag", "area_percent_of_strongest": null, "kinetic_energy_and_motion": "O 99%; stretches Cr–O"}], "optical_modes_by_where_symmetry_allows_them": {"Raman": "11Ag + 6B1g + 8B2g + 11B3g", "infrared": "13B1u + 13B2u + 10B3u", "neither Raman nor infrared": "9Au"}, "mean_electronic_permittivity_in_PBEsol": null}, "ground_state": {"method": "r²SCAN+U", "program": "dft", "energy_above_hull_meV_per_atom": 0, "magnetic_order": "antiferromagnetic"}, "notes_on_the_results": {"notes": ["In frozen waves, with the same functional and other k-points, the mode nearest to the one at 295 cm⁻¹ lies at 282, so that frequency is doubtful.", "By the unsettled areas, the line of largest area, at 531 cm⁻¹ and of symmetry Ag, has an efficiency of 75.0 × 10⁻⁹ per cm and steradian, and 21% of the area of all the lines. Together, they have 357 × 10⁻⁹ per cm and steradian.", "In the vibration at 531 cm⁻¹, with the largest move of an atom taken as 0.1 Å, the first-order changes of length include −0.11 to +0.12 Å for Cr–O (1.96 to 2.05 Å long, and changing most at 2.00) and −0.06 to +0.09 Å for Sr–O (2.41 to 2.57 Å long, and changing most at 2.42).", "For the three strongest lines by the unsettled areas, the sites with at least 15% of the kinetic energy are: O3 (51%), O2 (20%) and O1 (19%) in the Ag line at 531 cm⁻¹; O3 (73%) and O1 (20%) in the Ag line at 457 cm⁻¹; O3 (50%) and O1 (41%) in the Ag line at 416 cm⁻¹. An element's sites are numbered in the structure's order.", "With a least direct gap of only 1.66 eV in PBEsol, the Raman strengths are rough, and in our test a gap of 1.2 eV gave ZnO the wrong strongest line. They grow fast as a gap narrows, so any error in the gap shows in them, and a laser of 2.33 eV that is near the real gap, or above it, gives other strengths, by resonance.", "A separate calculation of its harmonic spectrum, by frozen waves, found no imaginary mode at its own wavevectors.", "The remaining notes are on the crystal's structure and ground state.", "In its magnetic order, a distortion shifts atoms by up to 0.04 Å, which is averaged out in the structure that is given."]}, "run_times": {"this_property": ["r²SCAN+U finite-difference Γ-point phonons with their ground state (28 atoms, 24 k-points, spin-polarised): 48 min on 16 vCPUs (AMD EPYC).", "PBEsol single point (28 atoms, 24 k-points, spin-polarised): 35 s on 4 vCPUs (AMD EPYC).", "PBEsol single point (28 atoms, 120 k-points, spin-polarised): 43 s on 16 vCPUs (AMD EPYC).", "PBEsol DFPT Raman tensors and χ⁽²⁾ with their ground state (28 atoms, 40 k-points, 192-point k-mesh for the field's response in a reduced basis, spin-polarised): 70 min on 32 vCPUs (AMD EPYC).", "PBEsol single point with band energies, 2 runs (28 atoms, 120 k-points, spin-polarised): 44 s (bands at 22 k-points) and 68 s (bands at 77 k-points) on 16 vCPUs (AMD EPYC).", "Together these used 51 vCPU-hours."]}}